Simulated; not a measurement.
{"formula": "K3Ce2PuTe6", "space_group": "C2/m", "property": "magnetic ground state among collinear orders", "method": {"name": "r²SCAN+rVV10", "program": "dft", "known_error": "On compounds of Ce, Yb and the actinides in our tests, it told rightly whether a magnet has a net moment or is an antiferromagnet in 29 of 41, and gave moments to 30 of 43 that have no magnetic order."}, "notes": ["The moments are spins alone, and a site's is that within a sphere whose radius is about 0.4 of its atom's shortest bond.", "A label such as Te1 counts that element's sites, in the structure's order.", "The values with spin–orbit coupling rest on a further run, with no atom moved and the spins started along c. All the others leave it out. A small change in Ce's spin doesn't show that the coupling matters little.", "r²SCAN leaves the 4f electron of trivalent Ce at the Fermi level, which can make an insulator a metal. A partly filled 4f shell has several states in r²SCAN, and a calculation can end in one that is up to 0.1 eV per atom above the lowest.", "A partly filled 5f shell has several states in r²SCAN, and a calculation can end in one that is up to 0.1 eV per atom above the lowest, with another gap and another ranking of the magnetic orders.", "The moments on plutonium are the spins alone, without the orbital moment, which opposes the spin and is usually as large or larger. The real moments on plutonium, and their order, may be quite different, or they may vanish. With five 5f electrons plutonium's real moment is about 1 μB at most, and with six it is zero, so a larger spin here doesn't mean a larger real moment.", "Beside the open 4f shell of trivalent Ce, Eu or Yb, the gap in r²SCAN+rVV10 usually opens at the 4f levels, and was 4 to 8 times too narrow in our tests on five oxides.", "The moment on Ce is the spin alone, without the orbital moment, which opposes the spin and is usually larger."], "caution": "Some of these results are doubtful; see the notes after them.", "values": {"magnetic_order": "ferromagnetic", "kind_of_order_is_decided_in_this_method": false, "net_moment_μB_per_formula_unit": 7.0, "magnetisation_T": 0.18, "site_moments_μB": {"Ce": 1.04, "Pu": 4.96, "Te1": -0.05, "Te2": -0.05}, "with_spin_orbit": {"sizes_of_spin_moments_μB": {"Ce": 1.04, "Pu": 4.79}, "net_spin_moment_μB_per_formula_unit": 6.85}, "without_it_on_the_same_k_points": {"sizes_of_spin_moments_μB": {"Ce": 1.04, "Pu": 4.96}, "net_spin_moment_μB_per_formula_unit": 7.0}}, "structure": {"cell": {"a": 8.023, "b": 13.858, "c": 8.489, "beta": 108.35}, "sites": [["K", "2a", 0, 0, 0], ["K", "4g", 0, 0.332, 0], ["Ce", "4h", 0, 0.1665, 0.5], ["Pu", "2d", 0, 0.5, 0.5], ["Te", "4i", 0.2427, 0, 0.7177], ["Te", "8j", 0.2372, 0.3355, 0.7169]], "relaxed_in": "r²SCAN+rVV10", "starting_structure": "a calculated one from the Alexandria database"}, "ground_state": {"method": "r²SCAN+rVV10", "program": "dft", "energy_above_hull_meV_per_atom": 0}, "notes_on_the_results": {"notes": ["By their coarse meshes of k-points, the list's energies can be several meV off.", "The magnetic order is undecided, since the lowest states are too close to rank with confidence. One of them has opposed spins and no net moment, and the values are for another.", "This is the lowest state found from 12 collinear starts. The list's distances and energies, per Ce or Pu atom, are from rougher runs with fewer k-points, on the structure relaxed from parallel spins. With the two compared states relaxed and with the full k-points, none of them lies lower. The list leaves out further states, from +0.3 up."]}}